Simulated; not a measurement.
{"formula": "Cs2CuNbSe4", "space_group": "Fddd", "property": "relaxed structure and ground state", "method": {"name": "SCAN", "program": "VASP 6.6.1", "in_general": "The crystal is relaxed with density functional theory in VASP, a plane-wave PAW code, using SCAN, a meta-GGA functional, with spin. DFT starts from a learned potential's guess (PET-MAD or PET-OMat) where that lies near the starting structure, and from the starting structure too where the guess goes far. A few collinear magnetic orders are tried wherever a moment survives, and the relaxation keeps the starting symmetry unless such an order lowers it. All this is at 0 K, for perfectly ordered crystals, without zero-point energy, spin–orbit coupling, a Hubbard U or long-range dispersion forces. VASP gives the energies, forces and stresses, and our own optimiser moves the atoms and the cell, with the stress corrected for the finite cutoff."}, "values": {"volume_Å3_per_atom": 34.0, "density_g_per_cm3": 4.51, "formation_energy_eV_per_atom": -1.137, "band_gap_eV": 1.89, "least_direct_gap_eV": 2.25, "magnetic_order": "none"}, "structure": {"origin_choice": 2, "cell": {"a": 5.761, "b": 14.706, "c": 25.681}, "sites": [["Cs", "16g", 0.125, 0.125, 0.4469], ["Cu", "8a", 0.125, 0.125, 0.125], ["Nb", "8b", 0.125, 0.125, 0.625], ["Se", "32h", 0.1224, 0.2811, 0.9285]], "relaxed_in": "SCAN", "starting_structure": "a measured one from the Crystallography Open Database", "before_relaxation": {"space_group": "Fddd", "origin_choice": 2, "cell": {"a": 5.804, "b": 14.486, "c": 25.418}, "sites": [["Cs", "16g", 0.125, 0.125, 0.4469], ["Cu", "8a", 0.125, 0.125, 0.125], ["Nb", "8b", 0.125, 0.125, 0.625], ["Se", "32h", 0.1181, 0.2796, 0.9292]]}}, "measured": ["Measured at 293 K: a = 5.804 Å, b = 14.486 Å and c = 25.418 Å (Rumpf et al., European Journal of Solid State and Inorganic Chemistry 34, 1187, 1997; COD 4030903). The relaxed volume is 1.8% larger. In the measured cell, the relaxed fractional coordinates put every atom within 0.04 Å of its measured place."], "notes_on_the_results": {"notes": ["Relaxed Cs₂CuNbSe₄: space group Fddd, 16 atoms in the primitive cell, 34.00 Å³ per atom, 4.51 g/cm³", "Neighbours: Cs has 8 Se at 3.70 to 3.95 Å. Cu has 4 Se at 2.43 Å and 2 Nb at 2.88 Å [CuSe₄ tetrahedron]. Nb has 4 Se at 2.41 Å and 2 Cu at 2.88 Å [NbSe₄ tetrahedron]. Se has 1 Nb at 2.41 Å, 1 Cu at 2.43 Å (Nb–Se–Cu 73°) and 4 Cs at 3.70 to 3.95 Å.", "Formation energy: −1.137 eV per atom, from bcc Cs (space group Im-3m), fcc Cu (space group Fm-3m), bcc Nb (space group Im-3m) and trigonal Se (space group P3_121).", "Magnetism: no moments survive from a start with parallel spins.", "Band gap (SCAN): 1.89 eV, indirect, from a point near k = (0.55, 0.01, 0.03) to Γ. The least direct gap is 2.25 eV, at a point near k = (0.49, 0.01, 0.03). Here k is in the reciprocal axes of the conventional cell."]}, "run_times": {"this_calculation": ["VASP, SCAN single point, 2 runs (16 atoms): 8.9 min (15 k-points, spin-polarised, light settings) and 11 min (40 k-points) on 16 vCPUs (AMD EPYC).", "The learned potential PET-OMat, finite-difference Hessian to precondition DFT's relaxation (16 atoms): 9 s on 4 vCPUs (AMD EPYC).", "VASP, SCAN relaxation (16 atoms, 15 k-points, 3 steps): 13 min on 16 vCPUs (AMD EPYC).", "VASP, SCAN single point with band energies (16 atoms, 20 k-points, bands at 116 k-points): 30 min on 16 vCPUs (AMD EPYC).", "Together these used 17 vCPU-hours."]}}